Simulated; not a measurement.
{"formula": "La8IrAg2", "space_group": "C2/m", "property": "plasma frequency and Fermi velocity", "method": {"name": "r²SCAN", "program": "The DFT code and BoltzTraP2 26.3.1", "known_error": "In our tests on 28 metals, its plasma frequencies missed the measured ones by 13% in the median and were mostly too high, most of all in the magnets Fe and FeSn, at 1.7 and 2.6 times the measured."}, "notes": ["BoltzTraP2 interpolated the bands from 3597 irreducible k-points. The sums over the Fermi surface are at 300 K, without spin–orbit coupling. The plasma frequency is Drude's, unscreened. All electrons are taken to have one mean free path λ, which isn't calculated. Correlations that make electrons heavier are left out.", "These are the figures of the magnetic order that is given, and can change much with that order."], "caution": "The crystal's structure or ground state is in some doubt; see the notes after the results.", "values": {"plasma_frequency_eV": 2.3, "rms_fermi_velocity_1e5_m_per_s": 2.53, "resistivity_times_mean_free_path_1e-16_ohm_m2": 25.6, "lowest_plasma_frequency_eV": 2.0, "highest_plasma_frequency_eV": 2.54, "resistivity_times_mean_free_path_along_best_axis_1e-16_ohm_m2": 22.0, "resistivity_times_mean_free_path_along_worst_axis_1e-16_ohm_m2": 32.4, "spin_polarisation_of_current_percent": 3}, "structure": {"cell": {"a": 18.709, "b": 4.985, "c": 7.512, "beta": 92.65}, "sites": [["La", "4i", 0.0921, 0, 0.4689], ["La", "4i", 0.1469, 0, 0.9946], ["La", "4i", 0.2867, 0, 0.6679], ["La", "4i", 0.4883, 0, 0.2261], ["Ir", "2a", 0, 0, 0], ["Ag", "4i", 0.3153, 0, 0.2582]], "relaxed_in": "r²SCAN", "starting_structure": "a calculated one from the Alexandria database"}, "ground_state": {"method": "r²SCAN", "program": "dft", "energy_above_hull_meV_per_atom": 44, "magnetic_order": "ferromagnetic", "kind_of_order_is_decided_in_this_method": false}, "notes_on_the_results": {"notes": ["The plasma frequency is 2.54 eV along b, 2.32 at 21° from c and 2.00 along [101], with a root mean square of 2.30.", "The resistivity times λ is 22.0 × 10⁻¹⁶ Ω m² along b, 24.5 at 20° from c and 32.4 along [101], with a harmonic mean of 25.6.", "The mean plasma frequency is 1.65 eV for the majority spin and 1.60 eV for the minority spin, which add in squares. In these sums the two spins have 0.51 and 0.50 states per eV and atom, with root-mean-square velocities of 2.55 and 2.51 × 10⁵ m/s. With one relaxation time, the current's spin polarisation is 3%, in favour of the majority spin.", "The remaining notes are on the crystal's structure and ground state.", "The magnetic order is undecided, since the lowest states are too close to rank with confidence. DFT often gives a metal weak moments that the real one lacks, so this one's may not be real."]}, "run_times": {"this_property": ["r²SCAN single point with band energies, 15 runs (11 atoms, 288 k-points, spin-polarised): from 1.8 min (bands at 320 k-points) to 3.4 min (bands at 637 k-points) on 16 vCPUs (AMD EPYC), summing to 37 min.", "BoltzTraP2, band interpolation and Boltzmann transport, 4 runs (11 atoms, 19 bands): from 3 s (69 irreducible k-points) to 9 s (1,274 irreducible k-points) on 4 vCPUs (AMD EPYC), summing to 21 s.", "BoltzTraP2, band interpolation and Boltzmann transport (11 atoms, 19 bands, 3,597 irreducible k-points): 58 s on 32 vCPUs (AMD EPYC).", "Together these used 10 vCPU-hours."]}}